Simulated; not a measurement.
{"formula": "Ca2WMoO6", "space_group": "P2_1/c", "property": "magnetic ground state among collinear orders", "method": {"name": "r²SCAN+U (U = 3 eV on W and 2.7 eV on Mo)", "program": "dft", "known_error": "On oxides and halides with a U in our tests, it told rightly whether a magnet has a net moment or is an antiferromagnet in 158 of 184, missed measured ordered moments by 0.3 μB on average, and gave an order to 10 of 11 that really have none. Its competing phases and elements may have used any of our builds. Put on one zero, their energies agreed within 0.13 meV per atom in nine of ten, but about one magnetic run in fifty ended in another state."}, "notes": ["The moments are spins alone, and a site's is that within a sphere whose radius is about 0.4 of its atom's shortest bond. That holds only a third to three quarters of a 4d or 5d ion's spin.", "A label such as O1 counts that element's sites, in the structure's order.", "The values with spin–orbit coupling rest on a further run, with no atom moved and the spins started along c. All the others leave it out.", "The gap in r²SCAN+U may be too narrow, but a U on Mo or W can also open a gap in a crystal that is really a metal.", "The magnetic orders were compared without spin–orbit coupling, which is strong on W, and can change which is lowest."], "caution": "Some of these results are doubtful; see the notes after them.", "structure": {"cell": {"a": 5.447, "b": 5.655, "c": 9.563, "beta": 124.41}, "sites": [["Ca", "4e", 0.2398, 0.0529, 0.7508], ["W", "2a", 0, 0, 0], ["Mo", "2d", 0.5, 0, 0.5], ["O", "4e", 0.1322, 0.2094, 0.44], ["O", "4e", 0.2418, 0.6903, 0.4555], ["O", "4e", 0.3421, 0.041, 0.2425]], "relaxed_in": "r²SCAN+U (U = 3 eV on W and 2.7 eV on Mo)", "starting_structure": "a calculated one from the Alexandria database"}, "values": {"magnetic_order": "antiferromagnetic", "kind_of_order_is_decided_in_this_method": true, "net_moment_μB_per_formula_unit": 0.0, "site_moments_μB": {"W": [0.42, -0.42], "Mo": [1.69, -1.69, 1.64, -1.64], "O1": [0.05, -0.05, 0.0]}, "with_spin_orbit": {"sizes_of_spin_moments_μB": {"W": 0.41, "Mo": 1.66}}, "without_it_on_the_same_k_points": {"sizes_of_spin_moments_μB": {"W": 0.42, "Mo": 1.67}}, "list_of_orders": [{"order": "the ground state's order (spins opposed in 2/3 of the Mo–W pairs at 3.93 Å, all of the W–W pairs at 5.45 Å and all at 5.67 Å)", "energy_meV_per_magnetic_atom": -11.8}, {"order": "spins opposed in 2/3 of the Mo–W pairs at 3.93 Å, none of the W–W pairs at 5.45 Å and all at 5.67 Å", "energy_meV_per_magnetic_atom": -10.2}, {"order": "spins opposed in 1/3 of the Mo–W pairs at 3.93 Å, none of the W–W pairs at 5.45 Å and none at 5.67 Å", "energy_meV_per_magnetic_atom": -8.5}, {"order": "Mo opposed to W (spins opposed in all of the Mo–W pairs at 3.93 Å, none of the W–W pairs at 5.45 Å and none at 5.67 Å)", "energy_meV_per_magnetic_atom": -6.8}, {"order": "parallel spins", "energy_meV_per_magnetic_atom": 0}]}, "ground_state": {"method": "r²SCAN+U", "program": "dft", "energy_above_hull_meV_per_atom": 20}, "notes_on_the_results": {"notes": ["By their coarse meshes of k-points, the list's energies can be several meV off.", "The lowest calculated mixture of competing phases rests on the fitted energy of Mo, with which that metal's compounds are usually off by 0.1 eV for each of its atoms, and seldom by over 0.3. Alloys and other metal-rich compounds of Mo are left out in r²SCAN+U, and one of them might lower the mixture.", "Spins are opposed in half of the Mo–W pairs at 3.93 Å and in all at 3.94 Å. The spins form alternating (111) layers, 2.8 Å apart. The pairs that O bridges at over 140° are Mo–O–W at 3.93 Å (145 to 151°), half opposed; and Mo–O–W at 3.94 Å (147°), all opposed.", "This is the lowest state found from 15 collinear starts. The list's distances and energies, per W or Mo atom, are from rougher runs with fewer k-points, on the structure relaxed from parallel spins. With the two compared states relaxed and with the full k-points, this state lies 18.5 meV per W or Mo atom below parallel spins. The list leaves out further states, from −8.5 up.", "In its magnetic order, a distortion shifts atoms by up to 0.03 Å, which is averaged out in the structure that is given.", "The electrons with a U may settle in several states, and this is the lowest that a search found in this cell."]}}